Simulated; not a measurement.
{"material": "amorphous SiO₂/largely crystalline HfO₂ with an oxide layer of 50% Ag and 50% Tl", "family": "dipole layers between amorphous silica and largely crystalline hafnia", "design": {"dopant": "Ag", "codopant": "Tl", "share": 50}, "added_cations_1e14_per_cm2": {"Ag": 3.63, "Tl": 3.63}, "method": "Learned potentials made this structure. NEP89 quenched the two films, and PET-MAD relaxed them, and then, with every mass set to 25 u, melted the middle of the stack at 5000 K, held it at 3200 K for 4.5 ps, cooled it to 1400 K in 9 ps and then to 100 K, and relaxed it. r²SCAN at 500 eV (PAW, Γ point, dipole correction) then relaxed it for up to 12 steps, towards 0.12 eV/Å. Atoms tagged 0 stayed where the potentials put them, and those tagged 2 moved as one body. The undoped stacks' and crystalline oxides' values were calculated beforehand in the DFT code, with the same PAW files. A threshold shift is the vacuum step of a blank, which is the same stack with a layer of HfO₂, less this stack's.", "check_against_measurements": "This method missed its check: for six elements, differences between mean shifts were 0.32 V off, where 0.25 was allowed and predicting no change gives 0.44. That supports a large change's direction, and not its size. The other quantities are unchecked. No measured shift was compared for Ag. No measured shift was compared for Tl.", "limits": "There is no silicon channel, gate metal or fixed charge, and the layer was put at the interface by hand. The potentials have no explicit long-range electrostatics. PET-MAD's energies favour large dipoles more than r²SCAN's do, so it probably exaggerates differences between layers. The slab's free faces can set its gap. The melt's height is fixed by an assumed volume for each oxide, which the added thickness mostly repeats.", "note": "This is one small glass. Its step scatters from glass to glass by 0.6 to 1.2 V, depending on the layer, so only the mean of many is a prediction. A state's shares are as the DFT code divides it among the atoms, and another division would give other shares.", "zero_of_the_shifts": "The blank only adds HfO₂ to HfO₂, which should shift nothing, yet its vacuum step lies 0.26 ± 0.05 V from that of the stack with no layer, for an unknown cause. So the zero of these shifts is unsure by about that much, and those from the blank were mostly more negative than the measured ones.", "threshold_shift_of_all_cells_V": {"mean": -0.949, "standard_error": 0.081, "cells": 123, "mean_from_the_stack_with_no_layer": -0.672}, "r2SCAN": {"vacuum_step_hafnia_less_silica_eV": -1.704, "slab_gap_eV": 2.979, "highest_filled_state_shares": {"O": 0.42, "Si": 0.02, "Hf": 0.02, "Ag": 0.44, "Tl": 0.1}, "lowest_empty_state_shares": {"O": 0.39, "Si": 0.02, "Hf": 0.05, "Ag": 0.33, "Tl": 0.21}, "threshold_shift_V": 0.16, "largest_force_left_eV_per_angstrom": 0.105, "dopants": {"Ag": {"effective_coordination_number": 2.61, "oxygen_bond_angstrom": 2.226, "share_of_its_oxygens_on_Si": 0.86, "share_of_its_oxygens_on_Hf": 0.43}, "Tl": {"effective_coordination_number": 2.91, "oxygen_bond_angstrom": 2.541, "share_of_its_oxygens_on_Si": 0.33, "share_of_its_oxygens_on_Hf": 0.67}}, "Si_O_Si_bridges": 45, "oxygens_on_one_Si": 6, "O_O_bonds": 0}, "structure_from_the_learned_potentials": {"cell_angstrom": [10.5, 10.5, 29.0], "elements": "O Si Si Si O O O Si O O O O O O O Si O O Si Si O O Si O O Si O O Si O Si O Si O Si O O O Si O O O O O Si Si O O O Si O O O O Si O O Si O O O O O Si O Si O Si Si Si O O O O O Hf O Hf O O Hf Hf Hf Hf Hf O O O Hf O O O O Hf O Hf O O O O O O O O O O O O O Hf O Hf Hf O Hf Hf O O O O Hf Hf O O O Hf O O Hf O Hf Hf Hf O O O Hf O O O O Hf O O Ag Ag Ag O O O Tl Tl Tl Ag Tl O", "tags": "111010100110101011000100100011101000011111101111011010101000010100111010111121111111212121222221221212221222122122211111211122211122221122122121111111111111", "positions_angstrom": [[0.912, 7.917, 13.615], [6.46, 10.143, 10.324], [3.27, 6.97, 10.307], [6.634, 8.382, 7.669], [6.685, 2.822, 13.98], [3.826, 2.789, 8.984], [7.807, 10.413, 11.155], [9.465, 2.589, 8.437], [0.504, 2.255, 7.973], [8.346, 1.715, 15.887], [0.105, 8.079, 11.028], [0.215, 10.23, 7.931], [5.39, 9.352, 11.264], [9.564, 5.928, 6.25], [5.744, 1.098, 9.999], [0.152, 10.073, 6.295], [1.076, 3.01, 11.644], [8.324, 4.419, 12.58], [8.408, 1.641, 6.0], [4.251, 2.934, 7.444], [5.741, 6.997, 7.671], [3.161, 8.044, 11.606], [5.97, 5.375, 7.592], [7.142, 5.053, 6.528], [1.465, 6.559, 16.013], [5.689, 0.572, 6.262], [8.088, 7.968, 7.126], [10.138, 7.206, 8.56], [0.03, 1.936, 11.066], [1.816, 6.357, 9.936], [8.601, 5.771, 11.715], [8.391, 1.663, 7.635], [5.97, 5.232, 10.529], [6.766, 9.087, 9.111], [2.854, 0.858, 6.308], [1.548, 0.157, 5.636], [4.211, 0.313, 5.592], [0.916, 0.886, 10.157], [0.236, 6.819, 10.002], [6.137, 5.356, 13.855], [5.986, 3.992, 11.578], [9.072, 6.889, 12.788], [3.737, 2.423, 11.512], [4.683, 4.481, 7.145], [10.191, 8.083, 12.618], [3.885, 9.213, 10.668], [4.471, 5.893, 10.458], [9.385, 2.483, 10.046], [3.076, 2.492, 6.383], [6.751, 4.139, 13.034], [9.814, 5.627, 10.637], [6.43, 4.784, 9.028], [7.188, 6.222, 11.016], [9.149, 4.119, 8.04], [7.05, 1.543, 14.92], [2.651, 0.53, 7.918], [3.748, 8.227, 9.338], [9.586, 7.378, 7.027], [9.504, 0.503, 5.602], [8.792, 3.213, 5.601], [6.974, 1.133, 5.411], [3.399, 0.207, 10.341], [6.045, 9.573, 6.756], [4.197, 1.663, 10.181], [5.433, 1.809, 7.299], [8.686, 4.574, 6.547], [9.673, 1.328, 12.33], [8.528, 0.172, 12.575], [2.499, 2.88, 12.503], [1.196, 0.878, 8.552], [2.888, 4.302, 13.128], [10.424, 8.464, 6.129], [8.496, 8.28, 19.88], [10.078, 5.513, 17.861], [3.282, 5.333, 17.828], [8.502, 6.764, 18.357], [10.246, 1.338, 21.773], [5.243, 1.603, 18.028], [3.215, 7.924, 17.905], [10.346, 2.87, 17.799], [3.236, 4.003, 19.392], [10.271, 4.16, 19.448], [10.412, 9.252, 19.456], [6.569, 9.289, 19.427], [6.746, 5.117, 23.162], [2.248, 1.71, 13.592], [4.997, 9.069, 23.526], [6.745, 2.962, 17.846], [4.997, 7.701, 22.056], [4.989, 7.955, 19.92], [3.241, 3.867, 21.576], [6.746, 6.585, 21.767], [10.249, 3.866, 21.579], [10.245, 5.116, 23.165], [3.244, 1.338, 21.771], [8.531, 1.813, 17.916], [4.993, 3.82, 23.527], [1.498, 9.066, 23.528], [6.77, 8.059, 17.959], [10.245, 6.586, 21.772], [9.876, 0.41, 18.491], [1.498, 3.819, 23.539], [1.495, 1.009, 23.588], [8.496, 1.012, 23.587], [7.095, 0.494, 18.535], [8.492, 6.264, 23.586], [6.753, 3.865, 21.579], [4.997, 1.01, 23.58], [5.062, 6.733, 16.077], [4.996, 2.451, 22.055], [6.753, 9.114, 21.573], [1.345, 1.454, 18.08], [1.495, 7.701, 22.053], [1.494, 6.262, 23.586], [8.496, 7.703, 22.054], [1.513, 6.59, 17.923], [3.287, 2.382, 17.961], [4.976, 5.163, 19.64], [8.524, 2.787, 19.819], [1.488, 7.922, 19.923], [10.246, 10.363, 23.159], [3.224, 9.101, 19.484], [4.719, 10.351, 18.921], [5.088, 2.622, 19.858], [3.247, 6.586, 21.771], [6.748, 10.366, 23.158], [10.248, 9.115, 21.572], [5.755, 1.188, 15.902], [6.765, 4.205, 19.479], [10.242, 8.013, 17.939], [1.495, 2.454, 22.062], [8.498, 2.455, 22.06], [3.245, 10.362, 23.158], [8.501, 3.82, 23.537], [1.712, 10.415, 19.349], [8.52, 5.395, 19.856], [3.245, 5.115, 23.163], [6.749, 1.337, 21.768], [6.856, 5.587, 17.947], [4.997, 6.263, 23.589], [8.499, 9.069, 23.529], [4.961, 6.609, 18.02], [3.245, 9.114, 21.571], [1.512, 5.189, 19.553], [1.956, 6.117, 13.351], [1.03, 8.969, 15.626], [0.306, 1.278, 14.703], [9.39, 9.413, 13.05], [1.458, 2.7, 19.911], [7.469, 0.441, 13.771], [10.464, 4.846, 15.233], [7.346, 6.629, 15.312], [4.212, 4.363, 15.282], [3.842, 1.24, 14.861], [3.792, 8.3, 14.844], [1.514, 0.453, 16.442]]}, "structure_after_r2SCAN": {"cell_angstrom": [10.5, 10.5, 29.0], "elements": "O Si Si Si O O O Si O O O O O O O Si O O Si Si O O Si O O Si O O Si O Si O Si O Si O O O Si O O O O O Si Si O O O Si O O O O Si O O Si O O O O O Si O Si O Si Si Si O O O O O Hf O Hf O O Hf Hf Hf Hf Hf O O O Hf O O O O Hf O Hf O O O O O O O O O O O O O Hf O Hf Hf O Hf Hf O O O O Hf Hf O O O Hf O O Hf O Hf Hf Hf O O O Hf O O O O Hf O O Ag Ag Ag O O O Tl Tl Tl Ag Tl O", "tags": "111010100110101011000100100011101000011111101111011010101000010100111010111121111111212121222221221212221222122122211111211122211122221122122121111111111111", "positions_angstrom": [[0.935, 8.112, 13.618], [6.482, 10.186, 10.29], [3.376, 7.013, 10.267], [6.634, 8.382, 7.669], [6.879, 2.886, 13.953], [3.826, 2.789, 8.984], [7.836, 10.536, 11.071], [9.465, 2.589, 8.437], [0.504, 2.255, 7.973], [8.695, 1.808, 15.732], [0.241, 8.042, 10.986], [0.215, 10.23, 7.931], [5.438, 9.412, 11.278], [9.564, 5.928, 6.25], [5.744, 1.121, 9.95], [0.152, 10.073, 6.295], [1.122, 3.044, 11.592], [8.514, 4.307, 12.43], [8.408, 1.641, 6.0], [4.251, 2.934, 7.444], [5.741, 6.997, 7.671], [3.21, 8.066, 11.576], [5.97, 5.375, 7.592], [7.142, 5.053, 6.528], [2.084, 6.439, 15.817], [5.689, 0.572, 6.262], [8.088, 7.968, 7.126], [10.138, 7.206, 8.56], [0.085, 1.947, 11.048], [1.95, 6.392, 9.811], [8.793, 5.685, 11.622], [8.391, 1.663, 7.635], [6.076, 5.265, 10.539], [6.766, 9.087, 9.111], [2.854, 0.858, 6.308], [1.548, 0.157, 5.636], [4.211, 0.313, 5.592], [0.952, 0.88, 10.152], [0.36, 6.8, 9.937], [6.486, 5.459, 13.775], [6.075, 4.033, 11.593], [9.315, 6.747, 12.734], [3.786, 2.449, 11.522], [4.683, 4.481, 7.145], [10.259, 8.075, 12.551], [3.938, 9.256, 10.674], [4.605, 5.984, 10.481], [9.413, 2.478, 10.047], [3.076, 2.492, 6.383], [6.959, 4.17, 12.978], [10.002, 5.56, 10.551], [6.43, 4.784, 9.028], [7.376, 6.19, 10.96], [9.149, 4.119, 8.04], [7.315, 1.62, 14.859], [2.651, 0.53, 7.918], [3.849, 8.29, 9.328], [9.586, 7.378, 7.027], [9.504, 0.503, 5.602], [8.792, 3.213, 5.601], [6.974, 1.133, 5.411], [3.411, 0.236, 10.37], [6.045, 9.573, 6.756], [4.211, 1.685, 10.183], [5.433, 1.809, 7.299], [8.686, 4.574, 6.547], [9.791, 1.265, 12.307], [8.589, 0.171, 12.486], [2.557, 3.047, 12.442], [1.196, 0.878, 8.552], [2.96, 4.535, 12.857], [10.424, 8.464, 6.129], [9.025, 8.43, 19.718], [10.562, 5.65, 17.672], [3.843, 5.465, 17.701], [9.02, 6.921, 18.188], [10.766, 1.515, 21.62], [5.718, 1.738, 17.924], [3.684, 8.07, 17.719], [10.815, 3.019, 17.641], [3.755, 4.157, 19.25], [10.77, 4.322, 19.283], [10.937, 9.387, 19.288], [7.079, 9.43, 19.271], [7.266, 5.294, 23.009], [2.32, 2.052, 13.696], [5.517, 9.246, 23.374], [7.233, 3.106, 17.71], [5.517, 7.878, 21.903], [5.495, 8.096, 19.755], [3.761, 4.044, 21.423], [7.265, 6.762, 21.614], [10.769, 4.043, 21.426], [10.765, 5.293, 23.012], [3.763, 1.514, 21.618], [9.01, 1.948, 17.781], [5.512, 3.997, 23.374], [2.018, 9.243, 23.375], [7.305, 8.222, 17.797], [10.764, 6.762, 21.619], [10.379, 0.558, 18.348], [2.017, 3.996, 23.386], [2.014, 1.186, 23.436], [9.015, 1.189, 23.434], [7.596, 0.657, 18.447], [9.012, 6.441, 23.433], [7.272, 4.042, 21.426], [5.516, 1.187, 23.428], [5.549, 6.879, 15.96], [5.516, 2.628, 21.902], [7.273, 9.291, 21.42], [1.829, 1.623, 17.95], [2.015, 7.878, 21.9], [2.014, 6.439, 23.433], [9.016, 7.88, 21.901], [2.015, 6.697, 17.691], [3.784, 2.538, 17.846], [5.498, 5.32, 19.528], [9.031, 2.941, 19.666], [2.008, 8.08, 19.797], [10.765, 10.54, 23.006], [3.719, 9.228, 19.321], [5.225, 10.467, 18.761], [5.592, 2.792, 19.735], [3.767, 6.763, 21.618], [7.268, 10.543, 23.005], [10.768, 9.292, 21.419], [6.068, 1.281, 15.88], [7.275, 4.359, 19.331], [10.804, 8.144, 17.771], [2.015, 2.63, 21.91], [9.017, 2.632, 21.907], [3.764, 10.539, 23.005], [9.02, 3.997, 23.384], [2.228, 10.554, 19.162], [9.044, 5.561, 19.698], [3.764, 5.292, 23.01], [7.269, 1.514, 21.615], [7.362, 5.743, 17.814], [5.517, 6.44, 23.436], [9.019, 9.246, 23.376], [5.478, 6.748, 17.898], [3.765, 9.291, 21.418], [2.014, 5.346, 19.343], [2.097, 6.354, 13.256], [1.363, 9.644, 15.036], [0.339, 1.891, 14.675], [9.262, 9.284, 12.862], [1.952, 2.869, 19.763], [7.606, 0.477, 13.732], [10.86, 4.871, 15.091], [7.784, 6.679, 15.184], [4.363, 4.574, 15.09], [3.962, 1.358, 14.933], [4.1, 8.355, 14.892], [2.01, 0.699, 16.281]]}, "run_times": ["melt and quench of 2 cells with the learned potential PET-MAD, 64 runs (156 atoms): 1,989 to 6,281 s each on 4 vCPUs (AMD EPYC, Intel Xeon).", "r²SCAN relaxation, 124 runs (156 atoms): 122 to 889 s each on 16 vCPUs (AMD EPYC, Intel Xeon).", "HSE06 single point, 4 runs (156 atoms): 450 to 810 s each on 16 vCPUs (AMD EPYC, Intel Xeon)."]}